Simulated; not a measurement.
{"formula": "In2AlCrO6", "space_group": "R3", "property": "lattice thermal conductivity", "of": {"temperature_K": 300}, "method": {"name": "the phonons' Boltzmann equation with three-phonon, four-phonon and isotope scattering but none by spins, and wave-like tunnelling between branches, on forces from r²SCAN+U", "program": "The DFT code, phono3py 4.13 and FourPhonon 1.3, with our own scripts for the force constants", "known_error": "In our test of r²SCAN near 300 K on 44 crystals that are bonded in three dimensions, it lay typically 13% above single crystals' measured values and 50% above polycrystals', and one in ten was off by a factor of 2. None of those was a metal or a magnet, or held hydrogen."}, "notes": ["In and Al are ordered here on sites with like surroundings, over which a real sample may mix them at random. The conductivity is the ordered model's. Scattering by disorder is left out, so the disordered alloy's may be several times lower, above all where it mixes unlike masses.", "The conductivity is a mean over directions, for the perfect lattice as it is at 0 K, whether or not that survives to this temperature.", "The force constants were fitted to the forces in 142 randomly displaced supercells, with Born charges found by perturbation theory with PBEsol+U, on the crystal as relaxed in that, with a U of 2.8 eV on Cr.", "The forces are those of the ferromagnetic state that was calculated, at 0 K. Heat that the spins carry is left out, and so is their scattering of phonons. That scattering would lower the lattice's part, above all where the spins are disordered. In our test at 300 K, MnF₂, MnO and MnTe, and NiO and Fe₂O₃ with a U, came out at 0.7 to 1.4 times their measured conductivities, but Cr₂O₃ at 3.4 times.", "The strongest bonds set the cubic forces' share, which says little of a loosely held atom.", "The carriers' medians are weighted by the heat that each mode carries, and that of the free path needn't be the product of the other two. These medians follow whichever modes still carry the heat, so more scattering can raise them.", "Branches are counted from the lowest at each wavevector.", "The phonons' mesh has 1,089 wavevectors, and a listed mode's share of the heat is that of all its equivalent wavevectors together. The modes nearest Γ also stand for the longer waves that the mesh misses, so their shares, and those of the lowest frequencies, depend on the mesh.", "Tunnelling between branches is in the conductivity, and is left out of the shares of the heat and of the medians.", "An element's sites are numbered in the order in which the structure lists them.", "The heat capacity and the diffusivity too are the vibrations' alone.", "Wavevectors q are in the reciprocal axes of the conventional cell.", "The remaining notes are on the crystal's structure and ground state.", "In our tests on oxides, the gap in r²SCAN with a U missed measured ones by 0.5 eV on average, and was about as often too wide as too narrow.", "r²SCAN+U can choose the wrong magnetic order, or give one to a crystal that really has none."], "caution": "The crystal's structure or ground state is in some doubt; see the notes after the results.", "values": {"conductivity_W_per_m_K": 13, "conductivity_by_axis_W_per_m_K": {"a": 13, "b": 13, "c": 13}, "isotopically_pure_conductivity_W_per_m_K": 13, "conductivity_in_100_nm_grains_W_per_m_K": 6.3, "frequency_below_which_heat_is_carried_in_100_nm_grains_cm-1": {"50%": 94, "90%": 248}, "percent_of_heat_by_the_lowest_three_branches_in_100_nm_grains": 80, "lattice_thermal_diffusivity_mm2_per_s": 4.5, "isochoric_heat_capacity_MJ_per_m3_K": 2.9, "heat_carriers": {"median_free_path_nm": 120, "median_speed_km_per_s": 3.7, "median_lifetime_ps": 27, "percent_of_heat_capacity_that_carries_half_the_heat": 0.45}, "frequency_below_which_heat_is_carried_cm-1": {"50%": 71, "90%": 132}, "percent_of_heat_by_frequency_cm-1": {"0 to 50": 21, "50 to 75": 35, "75 to 100": 19, "100 to 125": 12, "125 to 150": 4, "150 to 175": 2, "175 to 200": 0, "200 to 225": 0, "225 to 250": 1, "over 250": 5}, "percent_of_heat_by_branch": {"1": 23, "2": 33, "3": 34, "4": 2, "5": 1, "6": 1, "7 to 30": 5}, "modes_that_carry_the_most_heat": [{"branch": 3, "at": "q = (1/11, 0, 0)", "equivalent_wavevectors": 6, "frequency_cm-1": 51, "speed_km_per_s": 7.4, "lifetime_ps": 66, "percent_of_heat": 9.7}, {"branch": 2, "at": "q = (1/11, 0, 0)", "equivalent_wavevectors": 6, "frequency_cm-1": 28, "speed_km_per_s": 4.2, "lifetime_ps": 100, "percent_of_heat": 4.8}, {"branch": 3, "at": "q = (0, 0, 1/3)", "equivalent_wavevectors": 2, "frequency_cm-1": 53, "speed_km_per_s": 6.2, "lifetime_ps": 91, "percent_of_heat": 4.5}, {"branch": 3, "at": "q = (1/11, 0, 1/3)", "equivalent_wavevectors": 6, "frequency_cm-1": 73, "speed_km_per_s": 6.5, "lifetime_ps": 32, "percent_of_heat": 3.7}, {"branch": 1, "at": "q = (0, 1/11, 1/3)", "equivalent_wavevectors": 6, "frequency_cm-1": 41, "speed_km_per_s": 3.7, "lifetime_ps": 78, "percent_of_heat": 3.0}, {"branch": 1, "at": "q = (1/11, 0, 0)", "equivalent_wavevectors": 6, "frequency_cm-1": 25, "speed_km_per_s": 3.7, "lifetime_ps": 78, "percent_of_heat": 2.9}, {"branch": 3, "at": "q = (1/11, 1/11, 0)", "equivalent_wavevectors": 6, "frequency_cm-1": 86, "speed_km_per_s": 6.8, "lifetime_ps": 27, "percent_of_heat": 2.7}, {"branch": 3, "at": "q = (0, 1/11, 1/3)", "equivalent_wavevectors": 6, "frequency_cm-1": 72, "speed_km_per_s": 6.3, "lifetime_ps": 22, "percent_of_heat": 2.5}], "heat_capacity_weighted_anharmonic_linewidth_percent_of_frequency": 1.4, "cubic_forces_at_classical_thermal_displacements_percent_of_harmonic": 14, "four_phonon_percent_of_heat_carrying_phonons_scattering": 3, "tunnelling_percent_of_conductivity": 2}, "structure": {"cell": {"a": 5.201, "c": 13.564}, "sites": [["In", "3a", 0, 0, 0], ["In", "3a", 0, 0, 0.5], ["Al", "3a", 0, 0, 0.2175], ["Cr", "3a", 0, 0, 0.7161], ["O", "9b", 0.0572, 0.3388, 0.2875], ["O", "9b", 0.0652, 0.7106, 0.7908]], "relaxed_in": "r²SCAN+U (U = 1 eV on Cr)", "starting_structure": "a calculated one from the Alexandria database"}, "ground_state": {"method": "r²SCAN+U", "program": "dft", "energy_above_hull_meV_per_atom": 53, "magnetic_order": "ferromagnetic", "kind_of_order_is_decided_in_this_method": false}, "notes_on_the_results": {"notes": ["The conductivity would be 3% higher without four-phonon scattering, and unchanged in the relaxation-time approximation.", "Our own correction for the longest sound waves, which phono3py's mesh samples poorly, gives 16% of the conductivity.", "The grains' walls are taken to scatter every phonon. The conductivity in grains includes 0.28 W/(m K) of tunnelling, which was calculated again with the walls' scattering added to the modes' widths.", "By the fitted force constants, the lowest optical mode at Γ is 150 cm⁻¹, moving the atoms mostly along c, with 93% of its kinetic energy on In (48% on In1 and 45% on In2); and the lowest mode of the waves that double the cell, at q = (0, 1/2, 1), is 106 cm⁻¹, moving the atoms mostly along c, with 83% of its kinetic energy on In (48% on In2 and 35% on In1). A mode can be low because its atoms are heavy, so these shares needn't show which atom is held most loosely.", "A separate calculation of its harmonic spectrum, by frozen waves, found no imaginary mode at its own wavevectors.", "The remaining notes are on the crystal's structure and ground state.", "The magnetic order is undecided, since the lowest states are too close to rank with confidence.", "The gap depends on the order: in r²SCAN+U and on the same k-points, another state, with opposed spins and no net moment, has a gap that is 0.16 eV wider."]}, "run_times": {"this_property": ["Drawing of randomly displaced supercells: 1 s on 4 vCPUs (AMD EPYC).", "r²SCAN+U single point, 108 runs (spin-polarised): from 7 s (50 atoms, 6 k-points) to 25 s (50 atoms, 16 k-points) on 16 vCPUs, summing to 25 min.", "r²SCAN+U single point, 38 runs (spin-polarised): from 22 s to 41 s (both of those: 30 atoms, 12 k-points) on 4 vCPUs (Intel Xeon), summing to 19 min.", "PBEsol+U single point, 2 runs (10 atoms, spin-polarised): 12 s (98 k-points) and 32 s (7×7×7 k-mesh) on 4 vCPUs (Intel Xeon).", "PBEsol+U relaxation (10 atoms, 98 k-points, spin-polarised, 5 steps): 19 s on 4 vCPUs (Intel Xeon).", "PBEsol+U single point with band energies, 3 runs (10 atoms, 7×7×7 k-mesh, spin-polarised): from 20 s (bands at 7 k-points) to 42 s (bands at 91 k-points) on 4 vCPUs (Intel Xeon), summing to 87 s.", "PBEsol+U DFPT permittivity and Born charges with their ground state (10 atoms, 5×5×5 k-mesh, further k-points of its own for the field's response, spin-polarised): 14 s on 16 vCPUs (AMD EPYC).", "phono3py and FourPhonon, phonon Boltzmann transport with three-phonon scattering and randomly sampled four-phonon processes, after a fit of force constants to given forces (10 atoms, 1,089 three-phonon q-points): 4.2 min on 16 vCPUs (AMD EPYC).", "Together these used 9.3 vCPU-hours."]}}